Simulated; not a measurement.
{"formula": "Rb2Zn3(P2O7)2", "space_group": "P2_1", "property": "effective masses", "method": {"name": "r²SCAN without spin–orbit coupling or phonons, as the bare bands' conductivity masses, averaged over each edge's carriers at 300 K", "program": "The DFT code and BoltzTraP2 26.3.1", "known_error": "We have no test on bands as narrow as its holes', whose masses depend strongly on the functional, and whose real carriers often hop as small polarons, while in our tests the electrons' masses of 12 semiconductors were 8% off HSE06's."}, "notes": ["A carrier's mass is the harmonic mean over directions.", "The distance to the next band is the least at one k-point, among the states within 0.1 eV of the edge.", "A density-of-states mass gives the effective density of states at 300 K, and can lie under the conductivity mass where a band isn't parabolic.", "Values are capped at 50 mₑ. A heavier mass is only rough, and the interpolation's noise can make it far too light.", "Coordinates of k are in the reciprocal axes of the conventional cell.", "The remaining notes are on the crystal's structure and ground state.", "The gap in r²SCAN is typically 20 to 30% too narrow, by our tests."], "structure": {"cell": {"a": 7.206, "b": 7.232, "c": 13.242, "beta": 92.36}, "sites": [["Rb", "2a", 0.0531, 0, 0.082], ["Rb", "2a", 0.3886, 0.2571, 0.5919], ["Zn", "2a", 0.208, 0.6339, 0.2369], ["Zn", "2a", 0.2087, 0.7519, 0.5976], ["Zn", "2a", 0.4522, 0.6637, 0.8862], ["P", "2a", 0.1121, 0.9773, 0.3922], ["P", "2a", 0.1656, 0.9653, 0.8087], ["P", "2a", 0.3644, 0.2674, 0.3161], ["P", "2a", 0.4344, 0.2396, 0.8882], ["O", "2a", 0.0045, 0.0699, 0.8528], ["O", "2a", 0.0859, 0.5159, 0.5774], ["O", "2a", 0.1217, 0.864, 0.2969], ["O", "2a", 0.1255, 0.9192, 0.6985], ["O", "2a", 0.1867, 0.183, 0.3693], ["O", "2a", 0.2229, 0.8037, 0.8765], ["O", "2a", 0.2375, 0.9039, 0.4783], ["O", "2a", 0.3423, 0.101, 0.8045], ["O", "2a", 0.3382, 0.4231, 0.8671], ["O", "2a", 0.3441, 0.4755, 0.3315], ["O", "2a", 0.3502, 0.2128, 0.2055], ["O", "2a", 0.3609, 0.7415, 0.1333], ["O", "2a", 0.3928, 0.1606, 0.991], ["O", "2a", 0.469, 0.6854, 0.6257]], "relaxed_in": "r²SCAN", "starting_structure": "a measured one from the Crystallography Open Database"}, "values": {"electron_mass_mₑ": 0.52, "electron_masses_by_direction_mₑ": {"at 4° from [10−1]": 0.54, "across that direction": 0.51}, "electron_density_of_states_mass_mₑ": 0.52, "effective_density_of_conduction_states_at_300_K_per_cm3": 9.3e+18, "conduction_bottom_at": "Γ", "distance_to_the_next_conduction_band_eV": 0.71, "hole_mass_mₑ": 43, "hole_masses_by_direction_mₑ": {"at 5° from [10−1]": 33, "along b": 36, "at 28° from [101]": "over 50"}, "hole_density_of_states_mass_mₑ": 13, "effective_density_of_valence_states_at_300_K_per_cm3": 1.1e+21, "valence_top_at": "zone-boundary point k = (0.5, 0, −0.5)", "distance_to_the_next_valence_band_eV": 0.0}, "ground_state": {"method": "r²SCAN", "program": "dft", "energy_above_hull_meV_per_atom": 0, "magnetic_order": "none"}, "notes_on_the_results": {"notes": ["Holes, whose edge lies at the zone-boundary point k = (0.5, 0, −0.5): 33.4 mₑ at 5° from [10−1], 35.6 along b and 84 at 28° from [101], with a harmonic mean of 42.9. Their density-of-states mass, with all bands and valleys, is 12.7 mₑ. At the edge's own wavevector, the next band lies 0.08 eV lower. Among the states within 0.1 eV of the edge, that vertical distance falls to zero."]}, "run_times": {"this_property": ["r²SCAN single point with band energies, 5 runs (46 atoms, 18 k-points): from 33 s (bands at 30 k-points) to 4.9 min (bands at 320 k-points) on 16 vCPUs (AMD EPYC), summing to 12 min.", "BoltzTraP2, band interpolation and Boltzmann transport (46 atoms, 12 bands, 261 irreducible k-points): 6 s on 4 vCPUs (AMD EPYC).", "Together these used 3.1 vCPU-hours."]}}